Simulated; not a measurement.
{"series": "Permittivity and gap: perovskite SrTiO₃, as a (hkl) film clamped to the lattice of SrNbO₃", "what_changes": "the film's plane", "about": "These values are gathered from the members' own records, and the series may have further members that aren't given here. A pair of members is compared in the methods that have both. The methods disagree on it if two put it in opposite orders, each by more than any stated margin, and it's otherwise too close to tell if one is within that margin. Signs are counted likewise. A percentage is null where the mean size is within the margin. Agreement between methods doesn't show that they're right.", "quantities": [{"quantity": "1000 over the static permittivity normal to the film", "methods_and_checks": ["DFT in VASP at 0 K, in small ordered cells, from structures that the learned potential PET-MAD proposed. Each functional has its own relaxations. A ferroelectric cell's permittivity is that of one frozen domain. So a dopant or strain that makes it more polar can lower it here, and yet raise it at room temperature, by bringing the Curie point nearer. No such permittivity has a check against measurements. Of the checks against measurements that bear on such cells, r²SCAN+rVV10 passed 2 and missed 3, as the members' records say. Undoped SrTiO₃ is slightly ferroelectric here in r²SCAN+rVV10 and PBEsol, but not in the LDA, so a change that undoes this can raise its permittivity. The real crystal isn't polar even when cold, because of its ions' quantum motion, which is left out here."], "members": [{"member": "(001)", "note": "By formal charges, its ions' shifts give a polarisation in µC/cm² of 30.6 in r²SCAN+rVV10, 31.9 in PBEsol and 30.3 in the LDA. Its own record lists a doubt.", "r²SCAN+rVV10": 16.3, "PBEsol": 14.4, "LDA": 17.1}, {"member": "(110)", "note": "By formal charges, its ions' shifts give a polarisation in µC/cm² of 27.1 in r²SCAN+rVV10, 29.1 in PBEsol and 24.2 in the LDA. Its own record lists a doubt.", "r²SCAN+rVV10": 13.2, "PBEsol": 13.8, "LDA": 10.3}, {"member": "(111)", "note": "By formal charges, its ions' shifts give a polarisation in µC/cm² of 26.1 in r²SCAN+rVV10, 28.2 in PBEsol and 21.7 in the LDA. Its own record lists a doubt.", "r²SCAN+rVV10": 16.6, "PBEsol": 16.6, "LDA": 11.2}], "agreement": {"margin": 0.4, "all methods": {"on_each_member's_sign": {"agree": 3, "disagree": 0}, "on_each_pair's_order": {"agree": 2, "disagree": 1}}, "PBEsol against r²SCAN+rVV10": {"on_each_member's_sign": {"agree": 3, "disagree": 0}, "on_each_pair's_order": {"agree": 2, "disagree": 0, "too_close_to_tell": 1}, "mean_difference": -0.433, "mean_absolute_difference_as_percent_of_the_mean_size": 5.4, "mean_absolute_difference_in_changes_between_members_as_percent_of_their_mean_size": 73.5}, "LDA against r²SCAN+rVV10": {"on_each_member's_sign": {"agree": 3, "disagree": 0}, "on_each_pair's_order": {"agree": 2, "disagree": 0, "too_close_to_tell": 1}, "mean_difference": -2.5, "mean_absolute_difference_as_percent_of_the_mean_size": 19.7, "mean_absolute_difference_in_changes_between_members_as_percent_of_their_mean_size": 182.4}}}, {"quantity": "1000 over the mean static permittivity", "methods_and_checks": ["DFT in VASP at 0 K, in small ordered cells, from structures that the learned potential PET-MAD proposed. Each functional has its own relaxations. A ferroelectric cell's permittivity is that of one frozen domain. So a dopant or strain that makes it more polar can lower it here, and yet raise it at room temperature, by bringing the Curie point nearer. No such permittivity has a check against measurements. Of the checks against measurements that bear on such cells, r²SCAN+rVV10 passed 2 and missed 3, as the members' records say. Undoped SrTiO₃ is slightly ferroelectric here in r²SCAN+rVV10 and PBEsol, but not in the LDA, so a change that undoes this can raise its permittivity. The real crystal isn't polar even when cold, because of its ions' quantum motion, which is left out here."], "members": [{"member": "(001)", "note": "By formal charges, its ions' shifts give a polarisation in µC/cm² of 30.6 in r²SCAN+rVV10, 31.9 in PBEsol and 30.3 in the LDA. Its own record lists a doubt.", "r²SCAN+rVV10": 20.1, "PBEsol": 18.4, "LDA": 19.2}, {"member": "(110)", "note": "By formal charges, its ions' shifts give a polarisation in µC/cm² of 27.1 in r²SCAN+rVV10, 29.1 in PBEsol and 24.2 in the LDA. Its own record lists a doubt.", "r²SCAN+rVV10": 12.6, "PBEsol": 13.6, "LDA": 9.6}, {"member": "(111)", "note": "By formal charges, its ions' shifts give a polarisation in µC/cm² of 26.1 in r²SCAN+rVV10, 28.2 in PBEsol and 21.7 in the LDA. Its own record lists a doubt.", "r²SCAN+rVV10": 11.5, "PBEsol": 11.7, "LDA": 6.8}], "agreement": {"margin": 0.4, "all methods": {"on_each_member's_sign": {"agree": 3, "disagree": 0}, "on_each_pair's_order": {"agree": 3, "disagree": 0}}, "PBEsol against r²SCAN+rVV10": {"on_each_member's_sign": {"agree": 3, "disagree": 0}, "on_each_pair's_order": {"agree": 3, "disagree": 0}, "mean_difference": -0.167, "mean_absolute_difference_as_percent_of_the_mean_size": 6.6, "mean_absolute_difference_in_changes_between_members_as_percent_of_their_mean_size": 31.4}, "LDA against r²SCAN+rVV10": {"on_each_member's_sign": {"agree": 3, "disagree": 0}, "on_each_pair's_order": {"agree": 3, "disagree": 0}, "mean_difference": -2.87, "mean_absolute_difference_as_percent_of_the_mean_size": 19.5, "mean_absolute_difference_in_changes_between_members_as_percent_of_their_mean_size": 44.2}}}, {"quantity": "the permittivity between fields of ±1 MV/cm normal to the film", "methods_and_checks": ["DFT in VASP at 0 K, in small ordered cells, from structures that the learned potential PET-MAD proposed. Each functional has its own relaxations. Of the checks against measurements that bear on such cells, r²SCAN+rVV10 passed none and missed 1, as the members' records say."], "members": [{"member": "(001)", "note": "Its own record lists a doubt.", "r²SCAN+rVV10": 60.5, "PBEsol": 68.1, "LDA": 57.6}, {"member": "(110)", "note": "The field switches it in the LDA. Its own record lists a doubt.", "r²SCAN+rVV10": 88.7, "PBEsol": 78.9, "LDA": 220.0}, {"member": "(111)", "note": "The field switches it in the LDA. Its own record lists a doubt.", "r²SCAN+rVV10": 62.0, "PBEsol": 61.8, "LDA": 166.0}], "agreement": {"margin": 2.4, "all methods": {"on_each_member's_sign": {"agree": 3, "disagree": 0}, "on_each_pair's_order": {"agree": 2, "disagree": 1}}, "PBEsol against r²SCAN+rVV10": {"on_each_member's_sign": {"agree": 3, "disagree": 0}, "on_each_pair's_order": {"agree": 2, "disagree": 0, "too_close_to_tell": 1}, "mean_difference": -0.8, "mean_absolute_difference_as_percent_of_the_mean_size": 8.3, "mean_absolute_difference_in_changes_between_members_as_percent_of_their_mean_size": 61.7}, "LDA against r²SCAN+rVV10": {"on_each_member's_sign": {"agree": 3, "disagree": 0}, "on_each_pair's_order": {"agree": 2, "disagree": 0, "too_close_to_tell": 1}, "mean_difference": 77.5, "mean_absolute_difference_as_percent_of_the_mean_size": 112.8, "mean_absolute_difference_in_changes_between_members_as_percent_of_their_mean_size": 475.9}}}, {"quantity": "the gap, in eV", "methods_and_checks": ["DFT in VASP at 0 K, in small ordered cells, from structures that the learned potential PET-MAD proposed. Each functional has its own relaxations, but for the hybrids and any G₀W₀, which are on the r²SCAN+rVV10 structures. Of the checks against measurements that bear on such cells, HSE06 passed 1 and missed none, as the members' records say."], "members": [{"member": "(001)", "note": "Its own record lists a doubt.", "r²SCAN+rVV10": 2.81, "PBEsol": 2.43, "LDA": 2.38, "HSE06": 3.95, "dielectric-dependent hybrid": 4.05}, {"member": "(110)", "note": "Its own record lists a doubt.", "r²SCAN+rVV10": 2.63, "PBEsol": 2.32, "LDA": 2.16, "HSE06": 3.76, "dielectric-dependent hybrid": 3.81}, {"member": "(111)", "note": "Its own record lists a doubt.", "r²SCAN+rVV10": 2.59, "PBEsol": 2.25, "LDA": 2.11, "HSE06": 3.71, "dielectric-dependent hybrid": 3.76}], "agreement": {"margin": 0.02, "all methods": {"on_each_member's_sign": {"agree": 3, "disagree": 0}, "on_each_pair's_order": {"agree": 3, "disagree": 0}}, "PBEsol against r²SCAN+rVV10": {"on_each_member's_sign": {"agree": 3, "disagree": 0}, "on_each_pair's_order": {"agree": 3, "disagree": 0}, "mean_difference": -0.343, "mean_absolute_difference_as_percent_of_the_mean_size": 12.8, "mean_absolute_difference_in_changes_between_members_as_percent_of_their_mean_size": 31.8}, "LDA against r²SCAN+rVV10": {"on_each_member's_sign": {"agree": 3, "disagree": 0}, "on_each_pair's_order": {"agree": 3, "disagree": 0}, "mean_difference": -0.46, "mean_absolute_difference_as_percent_of_the_mean_size": 17.2, "mean_absolute_difference_in_changes_between_members_as_percent_of_their_mean_size": 22.7}, "HSE06 against r²SCAN+rVV10": {"on_each_member's_sign": {"agree": 3, "disagree": 0}, "on_each_pair's_order": {"agree": 3, "disagree": 0}, "mean_difference": 1.13, "mean_absolute_difference_as_percent_of_the_mean_size": 42.2, "mean_absolute_difference_in_changes_between_members_as_percent_of_their_mean_size": 9.1}, "dielectric-dependent hybrid against r²SCAN+rVV10": {"on_each_member's_sign": {"agree": 3, "disagree": 0}, "on_each_pair's_order": {"agree": 3, "disagree": 0}, "mean_difference": 1.2, "mean_absolute_difference_as_percent_of_the_mean_size": 44.7, "mean_absolute_difference_in_changes_between_members_as_percent_of_their_mean_size": 31.8}}}]}